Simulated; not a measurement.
{"formula": "Y2GeO5", "space_group": "Pnma", "property": "effective masses", "method": {"name": "r²SCAN without spin–orbit coupling or phonons, as the bare bands' conductivity masses, averaged over each edge's carriers at 300 K", "program": "The DFT code and BoltzTraP2 26.3.1", "known_error": "We have no test on bands as narrow as its holes', whose masses depend strongly on the functional, and whose real carriers often hop as small polarons, while in our tests the electrons' masses of 12 semiconductors were 8% off HSE06's."}, "notes": ["A carrier's mass is the harmonic mean over directions.", "The distance to the next band is the least at one k-point, among the states within 0.1 eV of the edge.", "Values are capped at 50 mₑ. A heavier mass is only rough, and the interpolation's noise can make it far too light.", "Coordinates of k are in the reciprocal axes of the conventional cell.", "The remaining notes are on the crystal's structure and ground state.", "The gap in r²SCAN is typically 20 to 30% too narrow, by our tests."], "values": {"electron_mass_mₑ": 0.5, "electron_masses_by_direction_mₑ": {"along b": 0.46, "along c": 0.5, "along a": 0.54}, "electron_density_of_states_mass_mₑ": 0.48, "effective_density_of_conduction_states_at_300_K_per_cm3": 8.5e+18, "conduction_bottom_at": "Γ", "distance_to_the_next_conduction_band_eV": 0.46, "hole_mass_mₑ": 3.0, "hole_masses_by_direction_mₑ": {"along b": 1.6, "along c": 2.9, "along a": "over 50"}, "hole_density_of_states_mass_mₑ": 11, "effective_density_of_valence_states_at_300_K_per_cm3": 9e+20, "valence_top_at": "near k = (0.33, 0.38, 0)", "distance_to_the_next_valence_band_eV": 0.0}, "structure": {"cell": {"a": 10.272, "b": 3.696, "c": 11.009}, "sites": [["Y", "4c", 0.107, 0.25, 0.2189], ["Y", "4c", 0.1365, 0.25, 0.5552], ["Ge", "4c", 0.1781, 0.25, 0.877], ["O", "4c", 0.0123, 0.25, 0.8437], ["O", "4c", 0.224, 0.25, 0.0352], ["O", "4c", 0.2609, 0.25, 0.7305], ["O", "4c", 0.2689, 0.25, 0.3794], ["O", "4c", 0.4918, 0.25, 0.1049]], "relaxed_in": "r²SCAN", "starting_structure": "a calculated one from the Alexandria database"}, "ground_state": {"method": "r²SCAN", "program": "dft", "energy_above_hull_meV_per_atom": 0, "magnetic_order": "none"}, "notes_on_the_results": {"notes": ["Holes, whose edge lies at a point near k = (0.33, 0.38, 0): 1.57 mₑ along b, 2.88 along c and 120 along a, with a harmonic mean of 3.02. Their density-of-states mass, with all bands and valleys, is 10.9 mₑ. Two bands meet at the edge."]}, "run_times": {"this_property": ["r²SCAN single point with band energies, 6 runs (32 atoms, 24 k-points): from 13 s (bands at 32 k-points) to 44 s (bands at 250 k-points) on 16 vCPUs (AMD EPYC), summing to 3.2 min.", "r²SCAN single point with band energies (32 atoms, 24 k-points, bands at 1 k-point): 16 s on 4 vCPUs (AMD EPYC).", "BoltzTraP2, band interpolation and Boltzmann transport (32 atoms, 7 bands, 643 irreducible k-points): 17 s on 4 vCPUs (AMD EPYC).", "Together these used 54 vCPU-minutes."]}}